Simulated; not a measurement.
{"formula": "Y2FePt3Ge4", "space_group": "P-4m2", "property": "relaxed structure and formation energy", "method": {"name": "r²SCAN", "program": "dft", "known_error": "On magnetic metals in our tests, it missed measured formation enthalpies by 0.08 eV per atom and volumes by 2% on average. Its competing phases and elements may have used any of our builds. Put on one zero, their energies agreed within 0.13 meV per atom in nine of ten, but about one magnetic run in fifty ended in another state."}, "notes": ["A learned potential took the relaxation's first steps, and DFT finished it. No distortion of lower symmetry was looked for, except any that an order of spins or orbitals brings, so the crystal may be unstable against one.", "The values with spin–orbit coupling rest on a further run, with no atom moved and the spins started along c. All the others leave it out.", "The hull is built from a list of measured and predicted phases of these elements, in the same method. Most of those were relaxed by a learned potential and then loosely by DFT, which in a few left the potential's cell as it was.", "In our tests the cohesive energies of 22 transition metals missed by 0.4 eV per atom on average, and a compound carries its elements' errors in proportion.", "The states at the Fermi level are averaged over about 0.1 eV.", "A label such as Pt1 counts that element's sites, in the structure's order.", "The formation energy is relative to hcp Y (ferromagnetic in r²SCAN, unlike the real metal; the moments lower that metal by about 40 meV per Y atom), ferromagnetic bcc Fe, fcc Pt and diamond Ge.", "Our list of phases has no other structure of this formula, so none was compared.", "r²SCAN puts the magnetic metals Cr, Fe and Co too low in energy beside many of their compounds, so one that has been made can seem unstable, most of all where that element is among its competing phases. In our tests, the formation energies of CoSb, Co₂P, Zr₂Co, HfCo₂, FeGe, FeSi and Cr₃Si lay about 0.1 to 0.2 eV per atom above measured ones, but those of Pt's alloys with Cr or Fe (CrPt₃, FePt, FePt₃ and Fe₃Pt) lay about as far below.", "r²SCAN can give a metal moments that are too large, or that the real one lacks, and can choose the wrong order."], "caution": "Some of these results are doubtful; see the notes after them.", "structure": {"cell": {"a": 4.133, "c": 10.609}, "sites": [["Y", "2g", 0, 0.5, 0.2439], ["Fe", "1a", 0, 0, 0], ["Pt", "1b", 0.5, 0.5, 0], ["Pt", "2g", 0, 0.5, 0.636], ["Ge", "1c", 0.5, 0.5, 0.5], ["Ge", "1d", 0, 0, 0.5], ["Ge", "2g", 0, 0.5, 0.8667]], "relaxed_in": "r²SCAN", "before_relaxation": {"source": "a calculated one from the Alexandria database", "space_group": "P-4m2", "cell": {"a": 4.099, "c": 10.797}, "sites": [["Y", "2g", 0, 0.5, 0.2383], ["Fe", "1a", 0, 0, 0], ["Pt", "1b", 0.5, 0.5, 0], ["Pt", "2g", 0, 0.5, 0.6453], ["Ge", "1c", 0.5, 0.5, 0.5], ["Ge", "1d", 0, 0, 0.5], ["Ge", "2g", 0, 0.5, 0.8737]]}}, "values": {"formation_energy_eV_per_atom": -0.822, "energy_above_hull_meV_per_atom": 37, "cohesive_energy_eV_per_atom": 5.37, "band_gap_eV": 0.0, "states_at_fermi_level_per_eV_per_atom": 0.44, "unenhanced_sommerfeld_coefficient_mJ_per_K2_per_mol_of_atoms": 1.04, "density_g_per_cm3": 10.17, "volume_Å3_per_atom": 18.12, "magnetic_order": "antiferromagnetic", "kind_of_order_is_decided_in_this_method": true, "net_moment_μB_per_formula_unit": 0.0, "formation_energy_with_spin_orbit_eV_per_atom": -0.812, "band_gap_with_spin_orbit_eV": 0.0, "states_at_fermi_level_with_spin_orbit_per_eV_per_atom": 0.44, "dimensions_of_bonding": 3, "is_polar": false, "nearest_neighbours_Å": {"Pt–Ge": 2.45, "Fe–Ge": 2.5, "Y–Ge": 3.15}, "neighbours": {"Y": "8 Ge (4 at 3.15 and 4 at 3.41 Å), 6 Pt (4 at 3.19 and 2 at 3.31 Å) and 2 Fe at 3.31 Å [1 more Ge at 4.00 Å]", "Fe": "4 Ge at 2.50 Å, 4 Pt at 2.92 Å and 4 Y at 3.31 Å", "Pt1": "4 Ge at 2.50 Å, 4 Fe at 2.92 Å and 4 Y at 3.31 Å", "Pt2": "5 Ge (1 at 2.45 and 4 at 2.52 Å) and 4 Y at 3.19 Å", "Ge1 and Ge2": "4 Pt at 2.52 Å, 4 Ge at 2.92 Å and 4 Y at 3.41 Å [distorted cuboctahedron]", "Ge3": "3 Pt (1 at 2.45 and 2 at 2.50 Å), 2 Fe at 2.50 Å and 4 Y at 3.15 Å"}, "lowest_mixture_of_other_formulas": [{"formula": "Y3Pt4Ge6", "space_group": "P2_1/m", "share_of_atoms": 0.433, "formation_energy_eV_per_atom": -0.942, "structure_is_from": "the Materials Project"}, {"formula": "YPt2Ge2", "space_group": "P2_1/c", "share_of_atoms": 0.333, "formation_energy_eV_per_atom": -0.951, "structure_is_by_analogy": true}, {"formula": "Fe3Ge", "space_group": "Pm-3m", "share_of_atoms": 0.133, "formation_energy_eV_per_atom": -0.075, "structure_is_from": "the Materials Project"}, {"formula": "YPtGe", "space_group": "Pmmn", "share_of_atoms": 0.1, "formation_energy_eV_per_atom": -1.237, "structure_is_by_analogy": true}], "energy_above_that_mixture_meV_per_atom": 37}, "notes_on_the_results": {"notes": ["In its magnetic order, a distortion strains the crystal by up to 0.8% and shifts atoms by up to 0.05 Å, which is averaged out in the structure that is given."]}, "run_times": {"relaxation_and_ground_state": ["The learned potential PET-OMat, first guess at the structure, which DFT may not use (10 atoms): 8 s on 4 vCPUs (Intel Xeon).", "r²SCAN single point, 4 runs (10 atoms): from 13 s (256 k-points, light settings) to 34 s (324 k-points, spin-polarised, light settings) on 4 vCPUs (AMD EPYC), summing to 87 s.", "r²SCAN single point, 12 runs (spin-polarised): from 15 s (10 atoms, 512 k-points, light settings) to 2.7 min (40 atoms, 180 k-points) on 16 vCPUs (AMD EPYC), summing to 12 min.", "r²SCAN relaxation, 3 runs (spin-polarised): from 35 s (10 atoms, 256 k-points, 7 steps) to 4.4 min (40 atoms, 72 k-points, 8 steps) on 16 vCPUs (AMD EPYC), summing to 5.6 min.", "r²SCAN single point with band energies (40 atoms, 180 k-points, bands at 76 k-points, spin-polarised): 5.3 min on 16 vCPUs (AMD EPYC).", "r²SCAN single point with density of states (40 atoms, 36 k-points, 288-point k-mesh for the density of states, spin-polarised): 2.3 min on 16 vCPUs (AMD EPYC).", "r²SCAN+SOC single point with density of states (40 atoms, 36 k-points, 288-point k-mesh for the density of states): 6.1 min on 16 vCPUs (AMD EPYC).", "Together these used 8.4 vCPU-hours."]}}